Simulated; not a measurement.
{"formula": "Cd2ZnS3", "space_group": "Imm2", "property": "surface energy and band edges", "of": {"face": "(1 0 0)", "termination": "Cd2ZnS3, with Cd2ZnS3 at 2.01 Å beneath it as cut"}, "method": {"name": "r²SCAN on a slab, with HSE06 for the band edges that are marked so", "program": "dft", "known_error": "In our tests on ten faces, ionisation energies were on average 0.4 eV off in HSE06 and 0.8 in r²SCAN, and up to 1.1 and 1.7 too low (MgO), and seven faces' affinities 0.3 and 0.4 eV off on average, and up to 0.9 and 1.2; the surface energy is untested."}, "notes": ["The cut breaks 5.7 Cd–S (2.53 Å) and 2.9 Zn–S (2.37 Å) bonds per nm², for the two new faces together.", "The slab is bare and stoichiometric. A learned potential (PET-OMat) chose its cut and starting positions, from which r²SCAN relaxed it, with its middle held. A reconstruction may have been missed.", "The remaining notes are on the crystal's structure and ground state.", "The gap in r²SCAN is typically 20 to 30% too narrow, by our tests."], "structure": {"cell": {"a": 4.013, "b": 12.119, "c": 5.743}, "sites": [["Cd", "4d", 0, 0.3368, 0], ["Zn", "2a", 0, 0, 0.0013], ["S", "2b", 0, 0.5, 0.7219], ["S", "4d", 0, 0.1578, 0.7689]], "relaxed_in": "r²SCAN", "starting_structure": "a calculated one from the Alexandria database", "slab": {"atoms": 54, "thickness_A": 18.1, "surface_cell": {"a": 5.74, "b": 12.12, "gamma": 90.0}}}, "values": {"surface_energy_J_per_m2": 0.46, "ionisation_energy_eV": 6.24, "electron_affinity_eV": 4.47, "ionisation_energy_hse06_eV": 6.63, "electron_affinity_hse06_eV": 4.27, "gap_at_face_eV": 1.77, "tensile_surface_stress_averaged_over_directions_N_per_m": 0.2, "outer_atoms_move_out_from_slab_middle_A": {"S": {"least": 0.01, "greatest": 0.2}, "Cd": -0.41, "Zn": -0.52}}, "ground_state": {"method": "r²SCAN", "program": "dft", "energy_above_hull_meV_per_atom": 12, "magnetic_order": "none"}, "run_times": {"this_property": ["The learned potential PET-OMat, first guess at the structure, which DFT may not use (6 atoms): 8 s on 4 vCPUs (AMD EPYC).", "The learned potential PET-OMat, screening and relaxations of candidate slabs, 3 runs (at most 128 atoms): from 37 s (1 face) to 5.3 min (14 faces) on 16 vCPUs (AMD EPYC), summing to 7.0 min.", "r²SCAN relaxation in a fixed cell, 2 runs (cell with vacuum, 3 steps): 17 s (18 atoms, 12 k-points) and 42 s (36 atoms, 6 k-points) on 4 vCPUs (AMD EPYC).", "r²SCAN relaxation in a fixed cell, 4 runs (cell with vacuum): from 23 s (24 atoms, 12 k-points, 4 steps) to 44 s (54 atoms, 6 k-points, 5 steps) on 16 vCPUs (AMD EPYC), summing to 2.1 min.", "r²SCAN single point, 9 runs: from 6 s (6 atoms, 96 k-points) to 49 s (24 atoms, 20 k-points, cell with vacuum) on 4 vCPUs, summing to 3.6 min.", "r²SCAN single point, 4 runs (cell with vacuum): from 27 s (36 atoms, 9 k-points) to 47 s (54 atoms, 9 k-points) on 16 vCPUs (AMD EPYC), summing to 2.4 min.", "r²SCAN single point with band energies, 3 runs (cell with vacuum): from 41 s (24 atoms, 20 k-points, bands at 33 k-points) to 1.7 min (54 atoms, 8 k-points, bands at 18 k-points) on 16 vCPUs (AMD EPYC), summing to 4.1 min.", "r²SCAN single point with band energies, 2 runs (6 atoms, bands at 1 k-point): 8 s (72 k-points) and 10 s (48 k-points) on 4 vCPUs (AMD EPYC).", "HSE06 single point (6 atoms, 72 k-points): 8 s on 16 vCPUs (AMD EPYC).", "HSE06 single point, 3 runs (cell with vacuum): from 1.7 min (18 atoms, 9 k-points) to 12 min (36 atoms, 4 k-points) on 16 vCPUs (AMD EPYC), summing to 20 min.", "Together these used 10 vCPU-hours.", "These runs were for 3 cuts of its faces together."]}}